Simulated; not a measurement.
{"formula": "LiAg2Sn", "space_group": "Fm-3m", "property": "phonon spectrum", "method": {"name": "harmonic phonons by finite displacements in r²SCAN", "program": "Our DFT code for the forces and phonopy 4.13 for the interpolation, with our own scripts for the force constants and sums", "known_error": "In our tests of r²SCAN, 11 of 136 crystals with a measured structure had an imaginary mode, and in 7 crystals whose lowest mode was at 20i to 73i cm⁻¹, VASP's lay within 9 cm⁻¹ of it."}, "notes": ["The force constants are from frozen waves at 6 distinct wavevectors, on a superlattice that is at least 13 Å across. The softest waves were calculated again with more k-points.", "The electrons are smeared by 0.15 eV, which weakens any anomaly that comes from the Fermi surface.", "The zone's boundary is listed only where a wave doubles the cell.", "In a metal an imaginary mode can depend on the functional: in our test on a compound without moments, one of about 70i cm⁻¹ in r²SCAN was a real 75 in PBEsol.", "The k-points can move a metal's low modes far: in our tests a denser mesh raised one by half in one metal, and made a large imaginary one real in another.", "The dispersion's lines are in the reciprocal axes of the conventional cell, and run from Γ up to the wave that doubles the primitive cell. A point with * is interpolated, which is least sure for the lowest branches, and can make a real mode imaginary.", "A negative frequency is an imaginary one.", "The values leave out spin–orbit coupling."], "caution": "Some of these results are doubtful; see the notes after them.", "values": {"has_imaginary_modes": true, "most_imaginary_frequency_cm-1": -22, "most_imaginary_at": "X", "highest_frequency_cm-1": 278, "optical_frequencies_at_gamma_cm-1": [80, 80, 80, 131, 131, 131, 267, 267, 267], "frequencies_at_zone_boundary_cm-1": {"X": [-22, -22, 82, 82, 85, 91, 127, 137, 137, 270, 272, 272], "L": [31, 31, 67, 69, 69, 88, 139, 139, 139, 271, 271, 278]}, "dispersion_cm-1": {"(ζ, 0, 0)": {"ζ = 0": [0, 0, 0, 80, 80, 80, 131, 131, 131, 267, 267, 267], "ζ = 1/4*": [26, 26, 38, 74, 74, 81, 129, 132, 132, 268, 268, 268], "ζ = 1/2": [33, 33, 67, 67, 68, 83, 126, 134, 134, 269, 270, 270], "ζ = 3/4*": [-1, -1, 77, 77, 85, 86, 125, 137, 137, 270, 272, 272], "ζ = 1": [-22, -22, 82, 82, 85, 91, 127, 137, 137, 270, 272, 272]}, "(ζ, ζ, 0)": {"ζ = 0": [0, 0, 0, 80, 80, 80, 131, 131, 131, 267, 267, 267], "ζ = 1/4*": [8, 35, 54, 72, 74, 80, 130, 131, 132, 268, 269, 270], "ζ = 1/2": [10, 48, 52, 76, 80, 87, 130, 135, 135, 269, 272, 274], "ζ = 3/4*": [-15, 44, 71, 79, 82, 84, 129, 137, 140, 271, 272, 274], "ζ = 1": [-22, -22, 82, 82, 85, 91, 127, 137, 137, 270, 272, 272]}, "(ζ, ζ, ζ)": {"ζ = 0": [0, 0, 0, 80, 80, 80, 131, 131, 131, 267, 267, 267], "ζ = 1/8*": [13, 13, 41, 75, 78, 78, 131, 132, 132, 268, 268, 269], "ζ = 1/4*": [23, 23, 60, 73, 73, 80, 130, 133, 133, 269, 269, 272], "ζ = 3/8*": [29, 29, 63, 70, 70, 88, 135, 137, 137, 270, 270, 276], "ζ = 1/2": [31, 31, 67, 69, 69, 88, 139, 139, 139, 271, 271, 278]}}, "density_of_states": {"bin_width_cm-1": 20, "percent_of_modes": [3, 9, 8, 15, 14, 0, 23, 2, 0, 0, 0, 0, 0, 25], "percent_imaginary": 1.1}, "mean_frequency_cm-1": null, "zero_point_energy_meV_per_atom": null, "vibrational_entropy_J_per_K_mol_atoms": null, "isochoric_heat_capacity_J_per_K_mol_atoms": null}, "structure": {"cell": {"a": 6.619}, "sites": [["Li", "4a", 0, 0, 0], ["Ag", "8c", 0.25, 0.25, 0.25], ["Sn", "4b", 0.5, 0.5, 0.5]], "relaxed_in": "r²SCAN", "starting_structure": "a measured one from the Crystallography Open Database"}, "ground_state": {"method": "r²SCAN", "program": "our DFT code", "energy_above_hull_meV_per_atom": 10, "magnetic_order": "none"}, "notes_on_the_results": {"notes": ["There are imaginary modes at 1 of the 6 wavevectors that were calculated. The lowest calculated mode is 22i cm⁻¹ at X. It has 71% of its kinetic energy on Ag and 28% on Sn, and moves the atoms mostly across the wavevector. Ag moves furthest. So the crystal, as calculated, would probably distort at 0 K, unless zero-point motion prevents it. Heat can make such a structure stable, which harmonic phonons can't show.", "The sums over the modes don't count as values, since they need every mode to be real. With every imaginary mode, which is 1.1% of all, taken as a real one of the same size, the sums over the zone give a mean frequency of 131 cm⁻¹, a zero-point energy of 24.4 meV per atom, and at 298 K an entropy of 43.9 and a heat capacity of 23.8 J/(K·mol of atoms). The lowest gap in the spectrum runs from 91 to 125 cm⁻¹.", "The remaining notes are on the crystal's structure and ground state.", "Learned potentials relaxed some other structures of this formula and put them higher, and DFT didn't calculate them, so one may still be lower."]}, "run_times": {"this_property": ["Our DFT code, r²SCAN single point, 2 runs (4 atoms): 12 s (12×12×12 k-mesh) and 15 s (16×16×16 k-mesh) on 4 vCPUs (Intel Xeon).", "Our DFT code, r²SCAN single point, 13 runs: from 23 s (4 atoms, 12×12×12 k-mesh) to 1.9 min (16 atoms, 432 k-points) on 16 vCPUs (Intel Xeon), summing to 16 min.", "phonopy, phonon spectrum and thermal properties from given force constants (4 atoms): 1 s on 4 vCPUs (Intel Xeon).", "phonopy, phonon density of states from given force constants (4 atoms): 2 s on 4 vCPUs (Intel Xeon).", "phonopy, phonon dispersion from given force constants (4 atoms): 2 s on 4 vCPUs (Intel Xeon).", "Together these used 4.4 vCPU-hours."]}}